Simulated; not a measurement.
{"formula": "Ba6AsSe2Cl3", "space_group": "C2/m", "property": "band gap", "method": {"name": "HSE06, without phonons or spin–orbit coupling", "program": "dft", "known_error": "In our tests HSE06 closed several narrow gaps, of up to 0.3 eV, and an optical one of 0.75 eV. A zero can also be false where the real crystal has a lower symmetry."}, "notes": ["The calculation keeps the crystal's symmetry, so it could miss a gap that needs orbitals or charges to order, or atoms to pair."], "values": {"band_gap_eV": 0.0}, "structure": {"cell": {"a": 8.022, "b": 13.917, "c": 7.797, "beta": 110.03}, "sites": [["Ba", "4i", 0.2484, 0, 0.7574], ["Ba", "8j", 0.2452, 0.1646, 0.2421], ["As", "2a", 0, 0, 0], ["Se", "4g", 0, 0.3335, 0], ["Cl", "2d", 0, 0.5, 0.5], ["Cl", "4h", 0, 0.1669, 0.5]], "relaxed_in": "r²SCAN+rVV10", "starting_structure": "a calculated one from the Alexandria database"}, "ground_state": {"method": "r²SCAN+rVV10", "program": "dft", "energy_above_hull_meV_per_atom": 4, "band_gap_eV": 0.0, "magnetic_order": "none"}, "run_times": {"this_property": ["HSE06 single point with band energies (12 atoms, 36 k-points, bands at 13 k-points): 17 s on 32 vCPUs (AMD EPYC)."]}}